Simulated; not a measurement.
{"title": "The resistivity that dilute Cd adds to Mo", "method": "Plane-wave PAW DFT in our DFT code, at 570 eV with a Fermi–Dirac smearing of 0.1 eV. In a small cell of 64 sites, r²SCAN relaxed each defect from one or more shaken starts with no symmetry, and the lowest end was searched for lower electronic and magnetic states in each functional but LAK, which is run without spin, and only where r²SCAN finds no moment. A moment that gains under 0.01 eV is dropped. That form, and up to two within 0.2 eV of it, were then relaxed with their symmetry held in a large cell of 216 sites at the crystal's own lattice, which chose between them. The resistivity is that of a lone defect in the infinite metal, to all orders in the large cell's self-consistent potential (on 4×4×4 k-points), and is averaged over its equivalent sites and orientations. One at.% is one defect for each 100 of the crystal's atoms. PBEsol, RPBE and LAK take the same structure, scaled to their own volume of the crystal. It's the cold, dilute limit, with no phonons, clusters or Kondo effect, and with no spin–orbit coupling unless that is named.", "our tests": "In our r²SCAN tests on about ten symmetric defects in six good metals, a denser mesh or a smearing of 0.04 eV changed the resistivity by at most 2%, and a cell of half the size by at most 4% (or 5% for one very weak scatterer). On 28 impurities' places, about twice as many fresh starts of the same kinds found nothing lower by more than about 0.01 eV, but other kinds of start often did. The functionals' spread is no bound on the error. Where H, B, C, N, O, F, P, S, Cl or Ar stands for a host atom, it was also searched from farther off that site. That found a lower form or pair at about one site in five, as their records say. Other guests had that search only in a few roomy hosts. About 600 of the searched sites also had a wider search in VASP, which led to a still lower form or pair at about 4% of them, so some of the rest probably have one too.", "lab check": "This method passed its lab check on elemental metals. The main method differed from the measured residual resistivities of 67 solutes and vacancies, in 12 elemental metals, by 30% on average, where our limit for passing is 35%. The 6 vacancies were off by a factor of 1.6 on average (5 too high), and the 12 solutes in cobalt by a factor of 1.6 on average (11 too low). The worst was a magnetic solute, too low by a factor of 4.9 in r²SCAN, but within a quarter in three other functionals. The main method differed from 6 less certain values, among them Ru's only two, by a factor of 2.3 on average. We found no measurement for Rh, Ir or a compound.", "host": {"formula": "Mo", "structure": "bcc", "space group": "Im-3m (229)", "a, b and c in r²SCAN, Å": [3.151, 3.151, 3.151]}, "defects": [{"defect": "Cd on the Mo site", "the added resistivity in the dilute limit, in µΩ·cm per at.%, as a mean over directions": {"r²SCAN": 5.91, "PBEsol": 5.67, "RPBE": 5.8, "LAK": 6.25}, "the methods' range, as % of their mean": 10, "that resistivity from the small cell, in r²SCAN": {"relaxed": 5.74, "with the host's atoms left on their sites": 5.47}, "the relaxed defect, in r²SCAN": {"nearest atoms' distances from it, Å (and those of their sites in the perfect crystal)": ["8 Mo at 2.80 (2.73)", "6 Mo at 3.12 (3.15)"], "largest move of a host atom, Å": 0.07, "swelling of the crystal at a fixed number of sites, Å³, from the stress": 3.1, "Bader charge, e": -0.24}, "search": {"starts": 1}, "doubts": ["Some of these results are doubtful; see the notes after them."], "notes_on_the_results": {"doubts": ["Its r²SCAN energy of formation is about 0.3 eV lower than in the small cell, and so may not have converged."]}}], "series": ["The resistivity of Cd in place of an atom in conductors for wiring", "The resistivity of foreign atoms on the Mo site of Mo"], "structures, in r²SCAN": {"crystal": {"primitive vectors, Å": [[-1.5755, 1.5755, 1.5755], [1.5755, -1.5755, 1.5755], [1.5755, 1.5755, -1.5755]], "atoms, Å": ["Mo 0 0 0"], "supercell, in primitive vectors": [[6, 0, 0], [0, 6, 0], [0, 0, 6]]}, "Cd on the Mo site": {"place in the crystal, Å": [0.0, 0.0, 0.0], "nearest atoms, from there": ["Cd 0 0 0", "Mo 1.619 1.619 -1.619", "Mo -1.619 -1.619 1.619", "Mo 1.619 -1.619 1.619", "Mo -1.619 1.619 -1.619", "Mo -1.619 1.619 1.619", "Mo 1.619 1.619 1.619", "Mo 1.619 -1.619 -1.619", "Mo -1.619 -1.619 -1.619", "Mo 3.123 0 0", "Mo -3.123 0 0", "Mo 0 3.123 0", "Mo 0 0 3.123", "Mo 0 -3.123 0", "Mo 0 0 -3.123", "Mo 0 -3.161 3.161", "Mo 0 3.161 -3.161", "Mo -3.161 0 3.161", "Mo 3.161 3.161 0", "Mo 3.161 0 3.161", "Mo -3.161 3.161 0", "Mo 0 3.161 3.161", "Mo 0 -3.161 -3.161", "Mo 3.161 0 -3.161", "Mo 3.161 -3.161 0", "Mo -3.161 0 -3.161", "Mo -3.161 -3.161 0"]}}, "run_times": ["r²SCAN relaxation of the perfect crystal in our DFT code (1 atoms): 5 s on 8 vCPUs (AMD EPYC).", "r²SCAN relaxations from several starts, without symmetry, in our DFT code (64 atoms): 652 s on 16 vCPUs (AMD EPYC).", "r²SCAN search for lower electronic states in our DFT code (64 atoms): 2,182 s on 16 vCPUs (Intel Xeon).", "PBEsol stresses of the perfect crystal, for its volume, in our DFT code (1 atoms): 10 s on 8 vCPUs (AMD EPYC).", "PBEsol search for lower electronic states in our DFT code (64 atoms): 191 s on 16 vCPUs (AMD EPYC).", "RPBE stresses of the perfect crystal, for its volume, in our DFT code (1 atoms): 6 s on 8 vCPUs (AMD EPYC).", "RPBE search for lower electronic states in our DFT code (64 atoms): 338 s on 16 vCPUs (AMD EPYC).", "r²SCAN relaxation in our DFT code (216 atoms): 359 s on 16 vCPUs (AMD EPYC 9755).", "r²SCAN residual resistivity in our DFT code, 3 runs (64 to 216 atoms): 63 to 900 s each on 16 vCPUs (AMD EPYC 9755, Intel Xeon 6975P-C).", "PBEsol residual resistivity in our DFT code (216 atoms): 560 s on 16 vCPUs (Intel Xeon 6975P-C).", "RPBE residual resistivity in our DFT code (216 atoms): 695 s on 16 vCPUs (Intel Xeon 6975P-C).", "LAK stresses of the perfect crystal, for its volume, in our DFT code (1 atoms): 7 s on 8 vCPUs (AMD EPYC).", "LAK residual resistivity in our DFT code (216 atoms): 600 s on 16 vCPUs (Intel Xeon).", "r²SCAN single point on the perfect supercell in our DFT code, 2 runs (64 to 216 atoms): 11 to 58 s each on 16 vCPUs (AMD EPYC).", "PBEsol single point on the perfect supercell in our DFT code (216 atoms): 51 s on 16 vCPUs (AMD EPYC).", "RPBE single point on the perfect supercell in our DFT code (216 atoms): 58 s on 16 vCPUs (AMD EPYC).", "r²SCAN stresses of the perfect crystal, for its volume, in our DFT code (1 atoms): 6 s on 8 vCPUs (AMD EPYC)."]}